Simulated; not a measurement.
{"formula": "Cs3RbCu2F9", "space_group": "P-3m1", "property": "relaxed structure and formation energy", "method": {"name": "r²SCAN", "program": "dft", "known_error": "On oxides and halides in our tests, it missed measured formation enthalpies by 0.07 eV per atom and volumes by 1% on average. Its competing phases and elements may have used any of our builds. Put on one zero, their energies agreed within 0.13 meV per atom in nine of ten, but about one magnetic run in fifty ended in another state."}, "notes": ["A learned potential took the relaxation's first steps, and DFT finished it. No distortion of lower symmetry was looked for, except any that an order of spins or orbitals brings, so the crystal may be unstable against one.", "The hull is built from a list of measured and predicted phases of these elements, in the same method. Most of those were relaxed by a learned potential and then loosely by DFT, which in a few left the potential's cell as it was.", "In our tests the cohesive energies of 22 transition metals missed by 0.4 eV per atom on average, and a compound carries its elements' errors in proportion.", "A label such as Cs1 counts that element's sites, in the structure's order.", "The formation energy is relative to bcc Cs, bcc Rb, fcc Cu and F₂ molecules.", "Our list of phases has no other structure of this formula, so none was compared.", "Its gap is called direct or indirect in the zone of the magnetic cell, which is twice as large as the crystal's primitive cell and folds its bands.", "r²SCAN can choose the wrong magnetic order, or give one to a crystal that really has none."], "caution": "Some of these results are doubtful; see the notes after them.", "values": {"formation_energy_eV_per_atom": -2.456, "energy_above_hull_meV_per_atom": 47, "cohesive_energy_eV_per_atom": 3.69, "band_gap_eV": 0.51, "gap_is_direct": false, "least_direct_gap_eV": 0.54, "density_g_per_cm3": 5.01, "volume_Å3_per_atom": 17.29, "magnetic_order": "antiferromagnetic", "kind_of_order_is_decided_in_this_method": true, "net_moment_μB_per_formula_unit": 0.0, "dimensions_of_bonding": 3, "is_polar": false, "nearest_neighbours_Å": {"Cu–F": 1.91, "Rb–F": 2.64, "Cs–F": 3.0}, "neighbours": {"Cs1": "12 F (6 at 3.00 and 6 at 3.09 Å) [CsF₁₂ cuboctahedron]", "Cs2": "12 F (6 at 3.12, 3 at 3.16 and 3 at 3.40 Å) [distorted CsF₁₂ cuboctahedron]", "Rb": "6 F at 2.64 Å [RbF₆ octahedron, angles 83 to 97°]", "Cu": "6 F (3 at 1.91 and 3 at 2.09 Å) [CuF₆ octahedron, angles 88 to 95°]", "F1": "2 Cu at 2.09 Å (180° apart) and 4 Cs (2 at 3.09 and 2 at 3.16 Å)", "F2": "1 Cu at 1.91 Å, 1 Rb at 2.64 Å and 4 Cs (1 at 3.00, 2 at 3.12 and 1 at 3.40 Å)"}, "shortest_distances_of_other_pairs_Å": {"Cs–Cu": 3.71, "Cs–Rb": 3.8}, "lowest_mixture_of_other_formulas": [{"formula": "Cs2RbCuF6", "space_group": "Fm-3m", "share_of_atoms": 0.533, "formation_energy_eV_per_atom": -2.579, "structure_is_from": "the Materials Project"}, {"formula": "Cs2CuF4", "space_group": "Cmce", "share_of_atoms": 0.28, "formation_energy_eV_per_atom": -2.546, "structure_is_by_analogy": true}, {"formula": "CsCu2F6", "space_group": "I4_1/amd", "share_of_atoms": 0.12, "formation_energy_eV_per_atom": -2.14, "structure_is_from": "the Materials Project"}, {"formula": "RbCuF3", "space_group": "I4/mcm", "share_of_atoms": 0.067, "formation_energy_eV_per_atom": -2.38, "structure_is_from": "the Materials Project"}], "energy_above_that_mixture_meV_per_atom": 47}, "structure": {"cell": {"a": 6.173, "c": 7.857}, "sites": [["Cs", "1a", 0, 0, 0], ["Cs", "2d", "1/3", "2/3", 0.3322], ["Rb", "1b", 0, 0, 0.5], ["Cu", "2d", "1/3", "2/3", 0.8599], ["F", "3e", 0.5, 0, 0], ["F", "6i", 0.1889, 0.8111, 0.7174]], "relaxed_in": "r²SCAN", "before_relaxation": {"source": "a calculated one from the Alexandria database", "space_group": "P-3m1", "cell": {"a": 6.29, "c": 7.99}, "sites": [["Cs", "1a", 0, 0, 0], ["Cs", "2d", "1/3", "2/3", 0.3238], ["Rb", "1b", 0, 0, 0.5], ["Cu", "2d", "1/3", "2/3", 0.8557], ["F", "3e", 0.5, 0, 0], ["F", "6i", 0.1883, 0.8117, 0.7149]]}}, "notes_on_the_results": {"notes": ["Through its 6 F, Cu shares corners with 3 Cu (Cu–F–Cu 180°). That count leaves out Cs and Rb.", "In its magnetic order, a distortion strains the crystal by up to 2.2% and shifts atoms by up to 0.06 Å, which is averaged out in the structure that is given. Before that averaging, Cu has 6 F at 1.87 to 2.17 Å.", "Without a U, the gap in r²SCAN of a compound with moments on an open d shell can be several times too narrow."]}, "run_times": {"relaxation_and_ground_state": ["The learned potential PET-MAD, first guess at the structure, which DFT may not use (15 atoms): 17 s on 4 vCPUs (AMD EPYC).", "r²SCAN single point, 6 runs (15 atoms): from 11 s (36 k-points, spin-polarised) to 42 s (135 k-points, spin-polarised, light settings) on 4 vCPUs (Intel Xeon), summing to 2.2 min.", "r²SCAN single point, 18 runs (spin-polarised): from 9 s (15 atoms, 240 k-points, light settings) to 61 s (60 atoms, 60 k-points, light settings) on 16 vCPUs, summing to 7.3 min.", "r²SCAN relaxation, 5 runs (spin-polarised): from 11 s (15 atoms, 144 k-points, 2 steps) to 58 s (30 atoms, 72 k-points, 6 steps) on 16 vCPUs, summing to 2.7 min.", "r²SCAN single point with band energies, 2 runs (30 atoms, 72 k-points, spin-polarised): 50 s (bands at 48 k-points) and 83 s (bands at 102 k-points) on 16 vCPUs (Intel Xeon).", "Together these used 3.4 vCPU-hours."]}}